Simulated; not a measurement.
{"formula": "Fe2Pd6B", "space_group": "Fm-3m", "property": "plasma frequency and Fermi velocity", "method": {"name": "r²SCAN", "program": "The DFT code and BoltzTraP2 26.3.1", "known_error": "In our tests on 28 metals, its plasma frequencies missed the measured ones by 13% in the median and were mostly too high, most of all in the magnets Fe and FeSn, at 1.7 and 2.6 times the measured."}, "notes": ["BoltzTraP2 interpolated the bands from 220 irreducible k-points. The sums over the Fermi surface are at 300 K, without spin–orbit coupling, averaged over magnetic domains. The plasma frequency is Drude's, unscreened. All electrons are taken to have one mean free path λ, which isn't calculated. Correlations that make electrons heavier are left out.", "These are the figures of the magnetic order that is given, and can change much with that order.", "The remaining notes are on the crystal's structure and ground state.", "r²SCAN puts the magnetic metals Cr, Fe and Co too low in energy beside many of their compounds, so one that has been made can seem unstable, most of all where that element is among its competing phases.", "r²SCAN can give a metal moments that are too large, or that the real one lacks, and can choose the wrong order."], "caution": "The crystal's structure or ground state is in some doubt; see the notes after the results.", "values": {"plasma_frequency_eV": 2.73, "rms_fermi_velocity_1e5_m_per_s": 3.74, "resistivity_times_mean_free_path_1e-16_ohm_m2": 25.9}, "structure": {"cell": {"a": 7.951}, "sites": [["Fe", "8c", 0.25, 0.25, 0.25], ["Pd", "24e", 0.2564, 0, 0], ["B", "4a", 0, 0, 0]], "relaxed_in": "r²SCAN", "starting_structure": "a calculated one from the Alexandria database"}, "ground_state": {"method": "r²SCAN", "program": "dft", "energy_above_hull_meV_per_atom": 33, "magnetic_order": "antiferromagnetic"}, "notes_on_the_results": {"notes": ["On their own k-mesh, these sums have 0.29 states per eV and atom at the Fermi level.", "The remaining notes are on the crystal's structure and ground state.", "In its magnetic order, a distortion strains the crystal by up to 0.9% and shifts atoms by up to 0.01 Å, which is averaged out in the structure that is given."]}, "run_times": {"this_property": ["r²SCAN single point with band energies, 7 runs (18 atoms, 384 k-points, spin-polarised): from 44 s (bands at 40 k-points) to 1.9 min (bands at 160 k-points) on 16 vCPUs, summing to 7.4 min.", "BoltzTraP2, band interpolation and Boltzmann transport, 3 runs (18 atoms, 18 bands): from 4 s (40 irreducible k-points) to 5 s (220 irreducible k-points) on 4 vCPUs (Intel Xeon), summing to 13 s.", "Together these used 2.0 vCPU-hours."]}}